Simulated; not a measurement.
{"material": "amorphous Tm₀.₈Si₀.₂O₁.₃₇N₀.₁₅ on 4H-SiC", "family": "amorphous insulators on GaN and silicon carbide", "design": {"channel": "4H-SiC", "host": "Tm", "guest": "Si", "share": 0.2, "nitrogen": 0.1}, "what": "one periodic stack of amorphous Tm₀.₈Si₀.₂O₁.₃₇N₀.₁₅ and 4H-SiC(0001), with two interfaces", "formula": "Tm31C120H24N7O64Si128", "method": "Quenched from the melt with the learned potential PET-MAD, and partly relaxed in r²SCAN (our DFT code) with the channel's inner planes held. The barriers use this stack's line-up, HSE06 edges for the channel, and dielectric-dependent PBE0 edges for the vibrating glass. The channel is two mirrored halves, whose backs are capped with hydrogen and face each other across a gap.", "check_against_measurements": {"summary": "Barriers for holes were compared with 18 photoemission values from three groups, mostly of simple oxides on GaN. A change of insulator within one group's values was 0.63 eV off, against 1.03 eV for predicting no change, but among the metal oxides alone it was hardly better than predicting no change. Barriers for electrons failed the same check (1.6 eV off, no better than no change), and oxynitrides, the interface's own dipole and the other properties are unchecked.", "properties": {"barrier for holes": {"bar": "missed, with an error in a change of 0.63 eV, where 0.5 was allowed and predicting no change gives 1.03", "least_change_taken_as_resolved": "0.65 eV"}}, "failed": {"barrier for electrons": "an error in a change of 1.63 eV, against a bar of 0.50 and 1.60 for predicting no change"}}, "known_limit": "Against 12 measured cases on GaN and SiC, ten of this method's conduction edges were within about 0.8 eV, as often high as low. MgO's was about 3 eV too low, and that of an oxide of Al and Ti 1.5 eV too high. So a change in the barrier for electrons between insulators was no better than predicting none. Where our DFT code holds a lanthanide's 4f shell in the core, it uses pslibrary's PAW files with an added f projector. That projector was set by agreement with VASP, so a repeat in VASP isn't wholly independent.", "caveats": ["The learned potential treated Tm as Lu. DFT has Tm with its 4f shell in the core, so the edges leave out any 4f levels.", "By our own rule, a cell is partly crystallised if its cations' strongest Bragg peak is over half a perfect crystal's. Glassy ones have 0.15 to 0.4 of it, and some lie between.", "The hybrid's gaps of these glasses can miss those of real films by about 2 eV either way. Silica's is 9.9 eV against a measured 8.9 (Afanas'ev and Stesmans, 2000), and MgO's barriers on GaN are 2.3 eV for holes and 0.1 for electrons, against a measured 1.2 and 2.8 (Supardan and colleagues, 2019)."], "quench_ps": 14.1, "partly_crystallised": false, "strongest_bragg_peak_of_the_cations": 0.218, "barriers_ev": {"electrons": 0.737, "holes": 1.249}, "r2scan_gap_at_one_k_point_ev": 1.825, "largest_force_left_ev_angstrom": 0.123, "structure_from_learned_potential": {"lattice_angstrom": [[9.228, 5.328, 0.0], [-9.228, 5.328, 0.0], [0.0, 0.0, 44.102]], "sites_fractional": [["Si", 0.9972, 0.5001, 0.6233], ["Si", 0.1704, 0.8347, 0.6217], ["Si", 0.9914, 0.9974, 0.6221], ["Si", 0.1625, 0.3278, 0.6204], ["Si", 0.3304, 0.6609, 0.6207], ["Si", 0.3215, 0.1625, 0.6206], ["Si", 0.4968, 0.494, 0.6222], ["Si", 0.6591, 0.8275, 0.622], ["Si", 0.4999, 0.9946, 0.6188], ["Si", 0.6584, 0.3233, 0.6183], ["Si", 0.8327, 0.6637, 0.6234], ["Si", 0.8287, 0.1638, 0.6229], ["C", 0.1637, 0.6636, 0.6077], ["C", 0.3337, 0.0011, 0.6068], ["C", 0.1574, 0.1607, 0.6062], ["C", 0.3313, 0.4949, 0.6072], ["C", 0.4957, 0.8264, 0.6061], ["C", 0.4925, 0.3283, 0.6066], ["C", 0.6653, 0.6627, 0.6087], ["C", 0.8259, 0.9962, 0.6079], ["C", 0.6659, 0.1614, 0.6056], ["C", 0.8299, 0.4969, 0.6083], ["C", 0.998, 0.8314, 0.6088], ["C", 0.9961, 0.3325, 0.6085], ["Si", 0.1658, 0.6659, 0.5646], ["Si", 0.3333, 0.0004, 0.5641], ["Si", 0.1648, 0.1653, 0.5639], ["Si", 0.3333, 0.4992, 0.5643], ["Si", 0.4994, 0.832, 0.5638], ["Si", 0.4982, 0.3326, 0.5639], ["Si", 0.6667, 0.666, 0.5649], ["Si", 0.8319, 0.9996, 0.5647], ["Si", 0.6671, 0.1656, 0.5635], ["Si", 0.8335, 0.5003, 0.5647], ["Si", 0.9994, 0.8329, 0.565], ["Si", 0.9989, 0.3334, 0.5648], ["C", 0.1667, 0.5, 0.5501], ["C", 0.3333, 0.8333, 0.5501], ["C", 0.1667, 1.0, 0.5501], ["C", 0.3333, 0.3333, 0.5501], ["C", 0.5, 0.6667, 0.5501], ["C", 0.5, 0.1667, 0.5501], ["C", 0.6667, 0.5, 0.5501], ["C", 0.8333, 0.8333, 0.5501], ["C", 0.6667, 1.0, 0.5501], ["C", 0.8333, 0.3333, 0.5501], ["C", 0.0, 0.6667, 0.5501], ["C", 0.0, 0.1667, 0.5501], ["Si", 0.1667, 0.5, 0.5072], ["Si", 0.3333, 0.8333, 0.5072], ["Si", 0.1667, 1.0, 0.5072], ["Si", 0.3333, 0.3333, 0.5072], ["Si", 0.5, 0.6667, 0.5072], ["Si", 0.5, 0.1667, 0.5072], ["Si", 0.6667, 0.5, 0.5072], ["Si", 0.8333, 0.8333, 0.5072], ["Si", 0.6667, 1.0, 0.5072], ["Si", 0.8333, 0.3333, 0.5072], ["Si", 0.0, 0.6667, 0.5072], ["Si", 0.0, 0.1667, 0.5072], ["C", 0.1667, 0.6667, 0.4929], ["C", 0.3333, 0.0, 0.4929], ["C", 0.1667, 0.1667, 0.4929], ["C", 0.3333, 0.5, 0.4929], ["C", 0.5, 0.8333, 0.4929], ["C", 0.5, 0.3333, 0.4929], ["C", 0.6667, 0.6667, 0.4929], ["C", 0.8333, 0.0, 0.4929], ["C", 0.6667, 0.1667, 0.4929], ["C", 0.8333, 0.5, 0.4929], ["C", 0.0, 0.8333, 0.4929], ["C", 0.0, 0.3333, 0.4929], ["Si", 0.1667, 0.6667, 0.4501], ["Si", 0.3333, 0.0, 0.4501], ["Si", 0.1667, 0.1667, 0.4501], ["Si", 0.3333, 0.5, 0.4501], ["Si", 0.5, 0.8333, 0.4501], ["Si", 0.5, 0.3333, 0.4501], ["Si", 0.6667, 0.6667, 0.4501], ["Si", 0.8333, 0.0, 0.4501], ["Si", 0.6667, 0.1667, 0.4501], ["Si", 0.8333, 0.5, 0.4501], ["Si", 0.0, 0.8333, 0.4501], ["Si", 0.0, 0.3333, 0.4501], ["C", 1.0, 0.5, 0.436], ["C", 0.1667, 0.8333, 0.436], ["C", 0.0, 0.0, 0.436], ["C", 0.1667, 0.3333, 0.436], ["C", 0.3333, 0.6667, 0.436], ["C", 0.3333, 0.1667, 0.436], ["C", 0.5, 0.5, 0.436], ["C", 0.6667, 0.8333, 0.436], ["C", 0.5, 1.0, 0.436], ["C", 0.6667, 0.3333, 0.436], ["C", 0.8333, 0.6667, 0.436], ["C", 0.8333, 0.1667, 0.436], ["Si", 1.0, 0.5, 0.393], ["Si", 0.1667, 0.8333, 0.393], ["Si", 0.0, 0.0, 0.393], ["Si", 0.1667, 0.3333, 0.393], ["Si", 0.3333, 0.6667, 0.393], ["Si", 0.3333, 0.1667, 0.393], ["Si", 0.5, 0.5, 0.393], ["Si", 0.6667, 0.8333, 0.393], ["Si", 0.5, 1.0, 0.393], ["Si", 0.6667, 0.3333, 0.393], ["Si", 0.8333, 0.6667, 0.393], ["Si", 0.8333, 0.1667, 0.393], ["C", 0.1667, 0.6667, 0.3787], ["C", 0.3333, 0.0, 0.3787], ["C", 0.1667, 0.1667, 0.3787], ["C", 0.3333, 0.5, 0.3787], ["C", 0.5, 0.8333, 0.3787], ["C", 0.5, 0.3333, 0.3787], ["C", 0.6667, 0.6667, 0.3787], ["C", 0.8333, 0.0, 0.3787], ["C", 0.6667, 0.1667, 0.3787], ["C", 0.8333, 0.5, 0.3787], ["C", 0.0, 0.8333, 0.3787], ["C", 0.0, 0.3333, 0.3787], ["H", 0.1667, 0.6667, 0.3545], ["H", 0.3333, 0.0, 0.3545], ["H", 0.1667, 0.1667, 0.3545], ["H", 0.3333, 0.5, 0.3545], ["H", 0.5, 0.8333, 0.3545], ["H", 0.5, 0.3333, 0.3545], ["H", 0.6667, 0.6667, 0.3545], ["H", 0.8333, 0.0, 0.3545], ["H", 0.6667, 0.1667, 0.3545], ["H", 0.8333, 0.5, 0.3545], ["H", 0.0, 0.8333, 0.3545], ["H", 0.0, 0.3333, 0.3545], ["Si", 0.0026, 0.5099, 0.0012], ["Si", 0.1682, 0.8486, 0.9964], ["Si", 0.9941, 0.0033, 0.9996], ["Si", 0.168, 0.339, 0.0014], ["Si", 0.3342, 0.6697, 0.9995], ["Si", 0.3374, 0.1764, 0.9997], ["Si", 0.5018, 0.5035, 0.9994], ["Si", 0.6649, 0.8349, 0.002], ["Si", 0.5047, 0.0054, 0.999], ["Si", 0.6754, 0.3393, 0.9954], ["Si", 0.8329, 0.6722, 0.9993], ["Si", 0.8391, 0.1761, 0.9998], ["C", 0.1704, 0.6776, 0.0133], ["C", 0.3369, 0.0077, 0.0131], ["C", 0.1662, 0.1699, 0.0141], ["C", 0.3364, 0.5044, 0.0146], ["C", 0.4984, 0.8361, 0.0147], ["C", 0.5074, 0.3393, 0.0129], ["C", 0.6659, 0.6686, 0.0149], ["C", 0.8313, 0.0048, 0.015], ["C", 0.6701, 0.1733, 0.0133], ["C", 0.8333, 0.5039, 0.0138], ["C", 0.0, 0.8392, 0.0139], ["C", 0.0029, 0.3416, 0.015], ["Si", 0.1676, 0.6695, 0.0564], ["Si", 0.3337, 0.0009, 0.0562], ["Si", 0.1666, 0.167, 0.0569], ["Si", 0.3336, 0.5003, 0.0571], ["Si", 0.4993, 0.8337, 0.0571], ["Si", 0.5023, 0.3344, 0.0562], ["Si", 0.6665, 0.6665, 0.0572], ["Si", 0.8329, 0.0008, 0.0572], ["Si", 0.6671, 0.1684, 0.0562], ["Si", 0.8325, 0.5, 0.0565], ["Si", 0.0003, 0.8342, 0.0564], ["Si", 0.0008, 0.3346, 0.0574], ["C", 0.1667, 0.5, 0.0712], ["C", 0.3333, 0.8333, 0.0712], ["C", 0.1667, 1.0, 0.0712], ["C", 0.3333, 0.3333, 0.0712], ["C", 0.5, 0.6667, 0.0712], ["C", 0.5, 0.1667, 0.0712], ["C", 0.6667, 0.5, 0.0712], ["C", 0.8333, 0.8333, 0.0712], ["C", 0.6667, 1.0, 0.0712], ["C", 0.8333, 0.3333, 0.0712], ["C", 0.0, 0.6667, 0.0712], ["C", 0.0, 0.1667, 0.0712], ["Si", 0.1667, 0.5, 0.1142], ["Si", 0.3333, 0.8333, 0.1142], ["Si", 0.1667, 1.0, 0.1142], ["Si", 0.3333, 0.3333, 0.1142], ["Si", 0.5, 0.6667, 0.1142], ["Si", 0.5, 0.1667, 0.1142], ["Si", 0.6667, 0.5, 0.1142], ["Si", 0.8333, 0.8333, 0.1142], ["Si", 0.6667, 1.0, 0.1142], ["Si", 0.8333, 0.3333, 0.1142], ["Si", 0.0, 0.6667, 0.1142], ["Si", 0.0, 0.1667, 0.1142], ["C", 0.1667, 0.6667, 0.1285], ["C", 0.3333, 0.0, 0.1285], ["C", 0.1667, 0.1667, 0.1285], ["C", 0.3333, 0.5, 0.1285], ["C", 0.5, 0.8333, 0.1285], ["C", 0.5, 0.3333, 0.1285], ["C", 0.6667, 0.6667, 0.1285], ["C", 0.8333, 0.0, 0.1285], ["C", 0.6667, 0.1667, 0.1285], ["C", 0.8333, 0.5, 0.1285], ["C", 0.0, 0.8333, 0.1285], ["C", 0.0, 0.3333, 0.1285], ["Si", 0.1667, 0.6667, 0.1713], ["Si", 0.3333, 0.0, 0.1713], ["Si", 0.1667, 0.1667, 0.1713], ["Si", 0.3333, 0.5, 0.1713], ["Si", 0.5, 0.8333, 0.1713], ["Si", 0.5, 0.3333, 0.1713], ["Si", 0.6667, 0.6667, 0.1713], ["Si", 0.8333, 0.0, 0.1713], ["Si", 0.6667, 0.1667, 0.1713], ["Si", 0.8333, 0.5, 0.1713], ["Si", 0.0, 0.8333, 0.1713], ["Si", 0.0, 0.3333, 0.1713], ["C", 1.0, 0.5, 0.1854], ["C", 0.1667, 0.8333, 0.1854], ["C", 0.0, 0.0, 0.1854], ["C", 0.1667, 0.3333, 0.1854], ["C", 0.3333, 0.6667, 0.1854], ["C", 0.3333, 0.1667, 0.1854], ["C", 0.5, 0.5, 0.1854], ["C", 0.6667, 0.8333, 0.1854], ["C", 0.5, 1.0, 0.1854], ["C", 0.6667, 0.3333, 0.1854], ["C", 0.8333, 0.6667, 0.1854], ["C", 0.8333, 0.1667, 0.1854], ["Si", 1.0, 0.5, 0.2284], ["Si", 0.1667, 0.8333, 0.2284], ["Si", 0.0, 0.0, 0.2284], ["Si", 0.1667, 0.3333, 0.2284], ["Si", 0.3333, 0.6667, 0.2284], ["Si", 0.3333, 0.1667, 0.2284], ["Si", 0.5, 0.5, 0.2284], ["Si", 0.6667, 0.8333, 0.2284], ["Si", 0.5, 1.0, 0.2284], ["Si", 0.6667, 0.3333, 0.2284], ["Si", 0.8333, 0.6667, 0.2284], ["Si", 0.8333, 0.1667, 0.2284], ["C", 0.1667, 0.6667, 0.2427], ["C", 0.3333, 0.0, 0.2427], ["C", 0.1667, 0.1667, 0.2427], ["C", 0.3333, 0.5, 0.2427], ["C", 0.5, 0.8333, 0.2427], ["C", 0.5, 0.3333, 0.2427], ["C", 0.6667, 0.6667, 0.2427], ["C", 0.8333, 0.0, 0.2427], ["C", 0.6667, 0.1667, 0.2427], ["C", 0.8333, 0.5, 0.2427], ["C", 0.0, 0.8333, 0.2427], ["C", 0.0, 0.3333, 0.2427], ["H", 0.1667, 0.6667, 0.2669], ["H", 0.3333, 0.0, 0.2669], ["H", 0.1667, 0.1667, 0.2669], ["H", 0.3333, 0.5, 0.2669], ["H", 0.5, 0.8333, 0.2669], ["H", 0.5, 0.3333, 0.2669], ["H", 0.6667, 0.6667, 0.2669], ["H", 0.8333, 0.0, 0.2669], ["H", 0.6667, 0.1667, 0.2669], ["H", 0.8333, 0.5, 0.2669], ["H", 0.0, 0.8333, 0.2669], ["H", 0.0, 0.3333, 0.2669], ["O", 0.3342, 0.6526, 0.6577], ["Tm", 0.0756, 0.7195, 0.8049], ["O", 0.5086, 0.9872, 0.6557], ["Tm", 0.1318, 0.1563, 0.6919], ["O", 0.7491, 0.995, 0.7094], ["Tm", 0.1677, 0.4766, 0.6875], ["O", 0.8499, 0.6203, 0.8056], ["O", 0.0418, 0.9094, 0.7039], ["N", 0.6847, 0.3441, 0.9555], ["O", 0.7056, 0.1601, 0.9114], ["O", 0.2899, 0.4113, 0.7874], ["O", 0.1373, 0.588, 0.7739], ["Tm", 0.4411, 0.5415, 0.7547], ["O", 0.8945, 0.7044, 0.8955], ["O", 0.1912, 0.8452, 0.658], ["O", 0.3701, 0.9392, 0.8712], ["Tm", 0.4066, 0.9489, 0.8203], ["Tm", 0.468, 0.8239, 0.689], ["O", 0.3721, 0.1299, 0.9067], ["O", 0.9748, 0.003, 0.6592], ["O", 0.3339, 0.6523, 0.9624], ["Tm", 0.7569, 0.602, 0.7641], ["N", 0.9976, 0.2776, 0.7128], ["O", 0.1944, 0.1593, 0.8194], ["O", 0.0599, 0.9819, 0.8893], ["Tm", 0.7682, 0.1822, 0.8096], ["O", 0.9994, 0.569, 0.8508], ["O", 0.854, 0.8358, 0.7443], ["Si", 0.962, 0.4187, 0.8688], ["O", 0.3206, 0.532, 0.9038], ["O", 0.5902, 0.5058, 0.8387], ["N", 0.1145, 0.8338, 0.7584], ["O", 0.6403, 0.2966, 0.6543], ["Tm", 0.0632, 0.7221, 0.6934], ["Si", 0.829, 0.1688, 0.6979], ["Tm", 0.7523, 0.4373, 0.6896], ["O", 0.339, 0.1968, 0.963], ["O", 0.1847, 0.6879, 0.9129], ["Tm", 0.801, 0.5786, 0.8549], ["O", 0.475, 0.7495, 0.7359], ["Si", 0.4902, 0.4528, 0.6961], ["Tm", 0.3563, 0.9185, 0.9277], ["O", 0.4216, 0.9863, 0.7169], ["O", 0.6562, 0.8265, 0.9654], ["N", 0.1122, 0.4088, 0.863], ["O", 0.9972, 0.5106, 0.6618], ["Tm", 0.5788, 0.1446, 0.8729], ["O", 0.6705, 0.365, 0.896], ["Tm", 0.1493, 0.4817, 0.9374], ["Tm", 0.5289, 0.677, 0.9308], ["Tm", 0.5046, 0.3481, 0.9297], ["O", 0.4772, 0.1767, 0.832], ["O", 0.1437, 0.2725, 0.9151], ["Tm", 0.5578, 0.2022, 0.7479], ["O", 0.3349, 0.4288, 0.7098], ["O", 0.5005, 0.4858, 0.6595], ["O", 0.5785, 0.5517, 0.8986], ["Si", 0.0374, 0.917, 0.7418], ["O", 0.5408, 0.4053, 0.7695], ["O", 0.2222, 0.6786, 0.7098], ["N", 0.1677, 0.8737, 0.9578], ["O", 0.0054, 0.5172, 0.9642], ["Tm", 0.3255, 0.7159, 0.8755], ["O", 0.8554, 0.1913, 0.9635], ["O", 0.8102, 0.2977, 0.8524], ["O", 0.6224, 0.6039, 0.7125], ["O", 0.6455, 0.8173, 0.6593], ["Tm", 0.6678, 0.8225, 0.8282], ["O", 0.1074, 0.094, 0.7443], ["Tm", 0.0614, 0.1586, 0.7872], ["O", 0.7832, 0.883, 0.9059], ["O", 0.6193, 0.9962, 0.8385], ["Tm", 0.956, 0.408, 0.7516], ["Si", 0.8911, 0.8516, 0.8868], ["O", 0.618, 0.7078, 0.7832], ["Tm", 0.2466, 0.071, 0.8596], ["N", 0.5246, 0.3218, 0.7073], ["Si", 0.7562, 0.3242, 0.9228], ["Tm", 0.1534, 0.0797, 0.9342], ["Tm", 0.7335, 0.0078, 0.9361], ["Tm", 0.8034, 0.8219, 0.6904], ["O", 0.8854, 0.5514, 0.7276], ["O", 0.9908, 0.3108, 0.794], ["O", 0.497, 0.5021, 0.9621], ["Tm", 0.994, 0.6794, 0.9354], ["O", 0.5191, 0.9945, 0.7754], ["O", 0.4993, 0.8413, 0.91], ["O", 0.1619, 0.319, 0.6572], ["O", 0.724, 0.2325, 0.7101], ["O", 0.4823, 0.6582, 0.8541], ["O", 0.8266, 0.1678, 0.6603], ["Si", 0.22, 0.3725, 0.8851], ["Tm", 0.4169, 0.3282, 0.8134], ["O", 0.2978, 0.1571, 0.658], ["O", 0.2917, 0.7183, 0.8231], ["Tm", 0.3064, 0.8073, 0.7503], ["O", 0.5169, 0.0015, 0.9624], ["N", 0.3424, 0.351, 0.8648], ["Tm", 0.6806, 0.9021, 0.7564], ["O", 0.9285, 0.422, 0.9073], ["O", 0.9804, 0.012, 0.9632], ["O", 0.7495, 0.3023, 0.7728], ["O", 0.83, 0.6722, 0.9631], ["Si", 0.4937, 0.5181, 0.8666], ["O", 0.1918, 0.9142, 0.8254], ["Tm", 0.4547, 0.1254, 0.68], ["O", 0.8204, 0.0154, 0.7948], ["O", 0.8334, 0.8091, 0.8514], ["O", 0.8395, 0.6613, 0.6622], ["Tm", 0.1838, 0.4913, 0.8141]]}, "structure_after_r2scan": {"lattice_angstrom": [[9.228, 5.328, 0.0], [-9.228, 5.328, 0.0], [0.0, 0.0, 44.102]], "sites_fractional": [["Si", 0.9973, 0.4981, 0.6231], ["Si", 0.1717, 0.8338, 0.6219], ["Si", 0.9913, 0.9954, 0.6221], ["Si", 0.1627, 0.3256, 0.6201], ["Si", 0.3304, 0.6588, 0.6205], ["Si", 0.3213, 0.1616, 0.6204], ["Si", 0.4972, 0.492, 0.6218], ["Si", 0.6595, 0.8253, 0.6219], ["Si", 0.5014, 0.9925, 0.619], ["Si", 0.6574, 0.3202, 0.6187], ["Si", 0.8332, 0.6617, 0.6232], ["Si", 0.8292, 0.1624, 0.6227], ["C", 0.1639, 0.6626, 0.6076], ["C", 0.3348, 0.0001, 0.607], ["C", 0.1572, 0.1589, 0.606], ["C", 0.3315, 0.4932, 0.607], ["C", 0.4959, 0.8244, 0.606], ["C", 0.4929, 0.3268, 0.6065], ["C", 0.6657, 0.661, 0.6086], ["C", 0.8262, 0.9947, 0.6078], ["C", 0.6663, 0.1601, 0.6055], ["C", 0.8291, 0.4943, 0.6084], ["C", 0.999, 0.8301, 0.6089], ["C", 0.9965, 0.3309, 0.6084], ["Si", 0.1659, 0.6657, 0.5647], ["Si", 0.3337, 0.0004, 0.5642], ["Si", 0.1647, 0.165, 0.5638], ["Si", 0.3333, 0.4988, 0.5643], ["Si", 0.4995, 0.8316, 0.5638], ["Si", 0.4982, 0.3322, 0.564], ["Si", 0.6668, 0.6657, 0.5649], ["Si", 0.8318, 0.9992, 0.5648], ["Si", 0.6672, 0.1653, 0.5636], ["Si", 0.8331, 0.4996, 0.5648], ["Si", 0.9996, 0.8327, 0.5651], ["Si", 0.999, 0.3331, 0.5649], ["C", 0.1667, 0.5, 0.5501], ["C", 0.3333, 0.8333, 0.5501], ["C", 0.1667, 1.0, 0.5501], ["C", 0.3333, 0.3333, 0.5501], ["C", 0.5, 0.6667, 0.5501], ["C", 0.5, 0.1667, 0.5501], ["C", 0.6667, 0.5, 0.5501], ["C", 0.8333, 0.8333, 0.5501], ["C", 0.6667, 1.0, 0.5501], ["C", 0.8333, 0.3333, 0.5501], ["C", 0.0, 0.6667, 0.5501], ["C", 0.0, 0.1667, 0.5501], ["Si", 0.1667, 0.5, 0.5072], ["Si", 0.3333, 0.8333, 0.5072], ["Si", 0.1667, 1.0, 0.5072], ["Si", 0.3333, 0.3333, 0.5072], ["Si", 0.5, 0.6667, 0.5072], ["Si", 0.5, 0.1667, 0.5072], ["Si", 0.6667, 0.5, 0.5072], ["Si", 0.8333, 0.8333, 0.5072], ["Si", 0.6667, 1.0, 0.5072], ["Si", 0.8333, 0.3333, 0.5072], ["Si", 0.0, 0.6667, 0.5072], ["Si", 0.0, 0.1667, 0.5072], ["C", 0.1667, 0.6667, 0.4929], ["C", 0.3333, 0.0, 0.4929], ["C", 0.1667, 0.1667, 0.4929], ["C", 0.3333, 0.5, 0.4929], ["C", 0.5, 0.8333, 0.4929], ["C", 0.5, 0.3333, 0.4929], ["C", 0.6667, 0.6667, 0.4929], ["C", 0.8333, 0.0, 0.4929], ["C", 0.6667, 0.1667, 0.4929], ["C", 0.8333, 0.5, 0.4929], ["C", 0.0, 0.8333, 0.4929], ["C", 0.0, 0.3333, 0.4929], ["Si", 0.1667, 0.6667, 0.4501], ["Si", 0.3333, 0.0, 0.4501], ["Si", 0.1667, 0.1667, 0.4501], ["Si", 0.3333, 0.5, 0.4501], ["Si", 0.5, 0.8333, 0.4501], ["Si", 0.5, 0.3333, 0.4501], ["Si", 0.6667, 0.6667, 0.4501], ["Si", 0.8333, 0.0, 0.4501], ["Si", 0.6667, 0.1667, 0.4501], ["Si", 0.8333, 0.5, 0.4501], ["Si", 0.0, 0.8333, 0.4501], ["Si", 0.0, 0.3333, 0.4501], ["C", 1.0, 0.5, 0.436], ["C", 0.1667, 0.8333, 0.436], ["C", 0.0, 0.0, 0.436], ["C", 0.1667, 0.3333, 0.436], ["C", 0.3333, 0.6667, 0.436], ["C", 0.3333, 0.1667, 0.436], ["C", 0.5, 0.5, 0.436], ["C", 0.6667, 0.8333, 0.436], ["C", 0.5, 1.0, 0.436], ["C", 0.6667, 0.3333, 0.436], ["C", 0.8333, 0.6667, 0.436], ["C", 0.8333, 0.1667, 0.436], ["Si", 1.0, 0.5, 0.393], ["Si", 0.1667, 0.8333, 0.393], ["Si", 0.0, 0.0, 0.393], ["Si", 0.1667, 0.3333, 0.393], ["Si", 0.3333, 0.6667, 0.393], ["Si", 0.3333, 0.1667, 0.393], ["Si", 0.5, 0.5, 0.393], ["Si", 0.6667, 0.8333, 0.393], ["Si", 0.5, 1.0, 0.393], ["Si", 0.6667, 0.3333, 0.393], ["Si", 0.8333, 0.6667, 0.393], ["Si", 0.8333, 0.1667, 0.393], ["C", 0.1667, 0.6667, 0.3787], ["C", 0.3333, 0.0, 0.3787], ["C", 0.1667, 0.1667, 0.3787], ["C", 0.3333, 0.5, 0.3787], ["C", 0.5, 0.8333, 0.3787], ["C", 0.5, 0.3333, 0.3787], ["C", 0.6667, 0.6667, 0.3787], ["C", 0.8333, 0.0, 0.3787], ["C", 0.6667, 0.1667, 0.3787], ["C", 0.8333, 0.5, 0.3787], ["C", 0.0, 0.8333, 0.3787], ["C", 0.0, 0.3333, 0.3787], ["H", 0.1667, 0.6667, 0.3545], ["H", 0.3333, 0.0, 0.3545], ["H", 0.1667, 0.1667, 0.3545], ["H", 0.3333, 0.5, 0.3545], ["H", 0.5, 0.8333, 0.3545], ["H", 0.5, 0.3333, 0.3545], ["H", 0.6667, 0.6667, 0.3545], ["H", 0.8333, 0.0, 0.3545], ["H", 0.6667, 0.1667, 0.3545], ["H", 0.8333, 0.5, 0.3545], ["H", 0.0, 0.8333, 0.3545], ["H", 0.0, 0.3333, 0.3545], ["Si", 0.0056, 0.5109, 0.0016], ["Si", 0.1691, 0.8464, 0.9966], ["Si", 0.9946, 0.0015, 0.0002], ["Si", 0.1691, 0.3363, 0.0093], ["Si", 0.3361, 0.6724, 0.9992], ["Si", 0.3413, 0.1767, 0.9999], ["Si", 0.5057, 0.5028, 0.9981], ["Si", 0.6657, 0.8361, 0.0014], ["Si", 0.5043, 0.0048, 0.9995], ["Si", 0.6775, 0.3378, 0.9952], ["Si", 0.8339, 0.6721, 0.9992], ["Si", 0.841, 0.1771, 0.0008], ["C", 0.1722, 0.6774, 0.0136], ["C", 0.3368, 0.0075, 0.0134], ["C", 0.1676, 0.1678, 0.0144], ["C", 0.3379, 0.5038, 0.0136], ["C", 0.5, 0.8359, 0.0147], ["C", 0.5095, 0.3397, 0.0127], ["C", 0.6666, 0.6693, 0.0142], ["C", 0.8331, 0.0051, 0.0148], ["C", 0.6718, 0.1726, 0.0134], ["C", 0.8354, 0.504, 0.0136], ["C", 0.0009, 0.8387, 0.0138], ["C", 0.0054, 0.3424, 0.016], ["Si", 0.1681, 0.6702, 0.0564], ["Si", 0.3338, 0.0009, 0.0562], ["Si", 0.1665, 0.1655, 0.0579], ["Si", 0.3348, 0.5012, 0.0578], ["Si", 0.4994, 0.8338, 0.057], ["Si", 0.5035, 0.3346, 0.056], ["Si", 0.6668, 0.6664, 0.0567], ["Si", 0.8323, 0.9999, 0.0572], ["Si", 0.667, 0.1678, 0.0563], ["Si", 0.8328, 0.5004, 0.0564], ["Si", 0.0, 0.8338, 0.0564], ["Si", 0.0001, 0.3347, 0.0586], ["C", 0.1667, 0.5, 0.0712], ["C", 0.3333, 0.8333, 0.0712], ["C", 0.1667, 1.0, 0.0712], ["C", 0.3333, 0.3333, 0.0712], ["C", 0.5, 0.6667, 0.0712], ["C", 0.5, 0.1667, 0.0712], ["C", 0.6667, 0.5, 0.0712], ["C", 0.8333, 0.8333, 0.0712], ["C", 0.6667, 1.0, 0.0712], ["C", 0.8333, 0.3333, 0.0712], ["C", 0.0, 0.6667, 0.0712], ["C", 0.0, 0.1667, 0.0712], ["Si", 0.1667, 0.5, 0.1142], ["Si", 0.3333, 0.8333, 0.1142], ["Si", 0.1667, 1.0, 0.1142], ["Si", 0.3333, 0.3333, 0.1142], ["Si", 0.5, 0.6667, 0.1142], ["Si", 0.5, 0.1667, 0.1142], ["Si", 0.6667, 0.5, 0.1142], ["Si", 0.8333, 0.8333, 0.1142], ["Si", 0.6667, 1.0, 0.1142], ["Si", 0.8333, 0.3333, 0.1142], ["Si", 0.0, 0.6667, 0.1142], ["Si", 0.0, 0.1667, 0.1142], ["C", 0.1667, 0.6667, 0.1285], ["C", 0.3333, 0.0, 0.1285], ["C", 0.1667, 0.1667, 0.1285], ["C", 0.3333, 0.5, 0.1285], ["C", 0.5, 0.8333, 0.1285], ["C", 0.5, 0.3333, 0.1285], ["C", 0.6667, 0.6667, 0.1285], ["C", 0.8333, 0.0, 0.1285], ["C", 0.6667, 0.1667, 0.1285], ["C", 0.8333, 0.5, 0.1285], ["C", 0.0, 0.8333, 0.1285], ["C", 0.0, 0.3333, 0.1285], ["Si", 0.1667, 0.6667, 0.1713], ["Si", 0.3333, 0.0, 0.1713], ["Si", 0.1667, 0.1667, 0.1713], ["Si", 0.3333, 0.5, 0.1713], ["Si", 0.5, 0.8333, 0.1713], ["Si", 0.5, 0.3333, 0.1713], ["Si", 0.6667, 0.6667, 0.1713], ["Si", 0.8333, 0.0, 0.1713], ["Si", 0.6667, 0.1667, 0.1713], ["Si", 0.8333, 0.5, 0.1713], ["Si", 0.0, 0.8333, 0.1713], ["Si", 0.0, 0.3333, 0.1713], ["C", 1.0, 0.5, 0.1854], ["C", 0.1667, 0.8333, 0.1854], ["C", 0.0, 0.0, 0.1854], ["C", 0.1667, 0.3333, 0.1854], ["C", 0.3333, 0.6667, 0.1854], ["C", 0.3333, 0.1667, 0.1854], ["C", 0.5, 0.5, 0.1854], ["C", 0.6667, 0.8333, 0.1854], ["C", 0.5, 1.0, 0.1854], ["C", 0.6667, 0.3333, 0.1854], ["C", 0.8333, 0.6667, 0.1854], ["C", 0.8333, 0.1667, 0.1854], ["Si", 1.0, 0.5, 0.2284], ["Si", 0.1667, 0.8333, 0.2284], ["Si", 0.0, 0.0, 0.2284], ["Si", 0.1667, 0.3333, 0.2284], ["Si", 0.3333, 0.6667, 0.2284], ["Si", 0.3333, 0.1667, 0.2284], ["Si", 0.5, 0.5, 0.2284], ["Si", 0.6667, 0.8333, 0.2284], ["Si", 0.5, 1.0, 0.2284], ["Si", 0.6667, 0.3333, 0.2284], ["Si", 0.8333, 0.6667, 0.2284], ["Si", 0.8333, 0.1667, 0.2284], ["C", 0.1667, 0.6667, 0.2427], ["C", 0.3333, 0.0, 0.2427], ["C", 0.1667, 0.1667, 0.2427], ["C", 0.3333, 0.5, 0.2427], ["C", 0.5, 0.8333, 0.2427], ["C", 0.5, 0.3333, 0.2427], ["C", 0.6667, 0.6667, 0.2427], ["C", 0.8333, 0.0, 0.2427], ["C", 0.6667, 0.1667, 0.2427], ["C", 0.8333, 0.5, 0.2427], ["C", 0.0, 0.8333, 0.2427], ["C", 0.0, 0.3333, 0.2427], ["H", 0.1667, 0.6667, 0.2669], ["H", 0.3333, 0.0, 0.2669], ["H", 0.1667, 0.1667, 0.2669], ["H", 0.3333, 0.5, 0.2669], ["H", 0.5, 0.8333, 0.2669], ["H", 0.5, 0.3333, 0.2669], ["H", 0.6667, 0.6667, 0.2669], ["H", 0.8333, 0.0, 0.2669], ["H", 0.6667, 0.1667, 0.2669], ["H", 0.8333, 0.5, 0.2669], ["H", 0.0, 0.8333, 0.2669], ["H", 0.0, 0.3333, 0.2669], ["O", 0.3334, 0.6488, 0.6575], ["Tm", 0.0763, 0.7062, 0.805], ["O", 0.5123, 0.9828, 0.6557], ["Tm", 0.1314, 0.1513, 0.6918], ["O", 0.7482, 0.9897, 0.7089], ["Tm", 0.1672, 0.4712, 0.6868], ["O", 0.85, 0.6102, 0.8064], ["O", 0.0452, 0.9047, 0.7036], ["N", 0.6883, 0.3404, 0.9553], ["O", 0.7159, 0.1387, 0.9153], ["O", 0.2954, 0.3975, 0.7883], ["O", 0.1388, 0.575, 0.7738], ["Tm", 0.4421, 0.5259, 0.7548], ["O", 0.9084, 0.6943, 0.8941], ["O", 0.1958, 0.8457, 0.6583], ["O", 0.3688, 0.923, 0.8705], ["Tm", 0.4093, 0.9359, 0.8199], ["Tm", 0.4715, 0.8179, 0.6886], ["O", 0.3667, 0.1063, 0.9091], ["O", 0.9742, 0.9983, 0.6592], ["O", 0.3368, 0.6556, 0.9623], ["Tm", 0.7624, 0.5945, 0.7641], ["N", 0.9974, 0.2699, 0.7123], ["O", 0.2043, 0.151, 0.8208], ["O", 0.0604, 0.9749, 0.8888], ["Tm", 0.7654, 0.1624, 0.8092], ["O", 0.9872, 0.5328, 0.8492], ["O", 0.8559, 0.8272, 0.7434], ["Si", 0.9651, 0.3937, 0.8696], ["O", 0.336, 0.5205, 0.9055], ["O", 0.5899, 0.4914, 0.838], ["N", 0.1124, 0.821, 0.7581], ["O", 0.6362, 0.2901, 0.6546], ["Tm", 0.0631, 0.7146, 0.6929], ["Si", 0.8285, 0.1643, 0.6974], ["Tm", 0.7445, 0.4354, 0.6898], ["O", 0.3383, 0.1996, 0.9634], ["O", 0.1825, 0.6705, 0.9124], ["Tm", 0.7983, 0.5581, 0.8556], ["O", 0.4771, 0.738, 0.7356], ["Si", 0.4865, 0.4432, 0.6954], ["Tm", 0.36, 0.8978, 0.9288], ["O", 0.4239, 0.9771, 0.7171], ["O", 0.6644, 0.8386, 0.9644], ["N", 0.1266, 0.4034, 0.8654], ["O", 0.9997, 0.509, 0.6615], ["Tm", 0.5913, 0.1048, 0.8749], ["O", 0.6683, 0.3328, 0.8956], ["Tm", 0.1573, 0.4847, 0.936], ["Tm", 0.5528, 0.6823, 0.9284], ["Tm", 0.5047, 0.3362, 0.9278], ["O", 0.4923, 0.1634, 0.8333], ["O", 0.1434, 0.2602, 0.9174], ["Tm", 0.5621, 0.1923, 0.747], ["O", 0.3346, 0.426, 0.7092], ["O", 0.5008, 0.4804, 0.6592], ["O", 0.5973, 0.5451, 0.8967], ["Si", 0.0397, 0.9084, 0.7413], ["O", 0.5459, 0.3926, 0.7695], ["O", 0.223, 0.6722, 0.7096], ["N", 0.1655, 0.8633, 0.9577], ["O", 0.0138, 0.513, 0.9648], ["Tm", 0.3251, 0.6984, 0.8746], ["O", 0.8763, 0.2062, 0.9651], ["O", 0.8217, 0.2546, 0.8548], ["O", 0.6276, 0.5906, 0.7112], ["O", 0.6466, 0.812, 0.6592], ["Tm", 0.6673, 0.7992, 0.8269], ["O", 0.1107, 0.0853, 0.7449], ["Tm", 0.0649, 0.1424, 0.7887], ["O", 0.7856, 0.8582, 0.9068], ["O", 0.6178, 0.969, 0.8383], ["Tm", 0.9555, 0.3957, 0.7513], ["Si", 0.8967, 0.8369, 0.8858], ["O", 0.6208, 0.6934, 0.7818], ["Tm", 0.2566, 0.0587, 0.8608], ["N", 0.514, 0.3085, 0.7074], ["Si", 0.7571, 0.3043, 0.9238], ["Tm", 0.164, 0.0614, 0.9343], ["Tm", 0.8021, 0.0205, 0.9381], ["Tm", 0.8057, 0.8176, 0.6898], ["O", 0.8861, 0.5411, 0.7274], ["O", 0.9913, 0.2944, 0.7942], ["O", 0.5024, 0.5012, 0.9609], ["Tm", 0.9895, 0.6643, 0.9361], ["O", 0.5307, 0.9855, 0.7753], ["O", 0.4982, 0.8268, 0.9069], ["O", 0.1617, 0.3144, 0.6569], ["O", 0.7247, 0.2289, 0.71], ["O", 0.4763, 0.6353, 0.8532], ["O", 0.8264, 0.1658, 0.66], ["Si", 0.2289, 0.3593, 0.8877], ["Tm", 0.4265, 0.311, 0.8131], ["O", 0.2954, 0.155, 0.6577], ["O", 0.2893, 0.7041, 0.8228], ["Tm", 0.3071, 0.7943, 0.75], ["O", 0.5072, 0.0, 0.9634], ["N", 0.3507, 0.3304, 0.8689], ["Tm", 0.682, 0.8928, 0.7559], ["O", 0.9295, 0.4048, 0.9077], ["O", 0.9865, 0.0152, 0.9633], ["O", 0.7519, 0.2903, 0.773], ["O", 0.8319, 0.6732, 0.9629], ["Si", 0.4957, 0.5016, 0.8666], ["O", 0.195, 0.9022, 0.8254], ["Tm", 0.4467, 0.1133, 0.6793], ["O", 0.8215, 0.9978, 0.7952], ["O", 0.8333, 0.7934, 0.8514], ["O", 0.8414, 0.6594, 0.6619], ["Tm", 0.1837, 0.4754, 0.8142]]}, "definitions": "The barrier for holes is the channel's valence edge less the insulator's, and that for electrons is the insulator's conduction edge less the channel's. By our own rule, the glass's valence edge passes over one filled level for every 20 anions, which in oxides usually puts it 0.2 to 0.7 eV under the highest, and with nitrogen can put it further. Its conduction edge passes over up to as many empty levels that are spread over fewer than ten atoms.", "run_times": ["r²SCAN and HSE06 on the channel's crystal in our DFT code (8 atoms): 8 s on 16 vCPUs (Intel Xeon).", "melt, quench and vibrations of the glass with PET-MAD, 6 runs (101 atoms): 1,904 to 4,899 s each on 4 vCPUs (AMD EPYC).", "r²SCAN relaxation of the glass in our DFT code, 6 runs (101 atoms): 427 to 853 s each on 16 vCPUs (Intel Xeon).", "levels of the glass in our DFT code, once with HSE06 and twice with dielectric-dependent PBE0, 6 runs (101 atoms): 303 to 418 s each on 16 vCPUs (Intel Xeon).", "melt and quench of the insulator on the channel with PET-MAD, 10 runs (278 atoms): 1,400 to 1,876 s each on 16 vCPUs (AMD EPYC).", "r²SCAN relaxation of the stack in our DFT code, 10 runs (374 atoms): 237 to 571 s each on 16 vCPUs (Intel Xeon)."]}